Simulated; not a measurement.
{"formula": "CdGa2Te2Se2", "space_group": "C2", "property": "Bader charges", "method": {"name": "r²SCAN+rVV10, with Bader's analysis of the density", "program": "our DFT code", "known_error": "In our tests on over 100 crystals, our DFT code's and VASP's mean charges of an element differed by 0.01 e in the median, and by about 0.3 e at most, in perchlorates, where our DFT code's match a calculation with all the electrons."}, "notes": ["A Bader charge is not an oxidation state: in a salt it's usually smaller, and in an alloy it also counts how the atoms share the space.", "Our own script averages the atoms' charges, and gives any maximum of the density on a bond between two like atoms of a non-metal or metalloid to those atoms.", "The values leave out spin–orbit coupling.", "The remaining notes are on the crystal's structure and ground state.", "The gap in r²SCAN+rVV10 is typically 20 to 30% too narrow, by our tests.", "With spin–orbit coupling a gap in r²SCAN+rVV10 is usually too narrow, so it needn't be nearer the real one than the gap without."], "structure": {"cell": {"a": 8.337, "b": 11.155, "c": 5.944, "beta": 133.25}, "sites": [["Cd", "2a", 0, 0, 0], ["Ga", "2a", 0, 0.5013, 0], ["Ga", "2b", 0, 0.2643, 0.5], ["Te", "4c", 0.217, 0.6464, 0.4739], ["Se", "4c", 0.228, 0.3689, 0.9931]], "relaxed_in": "r²SCAN+rVV10", "starting_structure": "a calculated one, made by putting other elements into a structure from the Materials Project or the Crystallography Open Database and relaxing it with the learned potential PET-OMat"}, "values": {"mean_charges_e": {"Cd": 0.69, "Ga": 0.88, "Te": -0.47, "Se": -0.75}, "mean_basin_volumes_Å3": {"Cd": 22.9, "Ga": 16.4, "Te": 39.6, "Se": 33.3}}, "ground_state": {"method": "r²SCAN+rVV10", "program": "our DFT code", "energy_above_hull_meV_per_atom": 12, "magnetic_order": "none"}, "run_times": {"this_property": ["Our DFT code, r²SCAN+rVV10 single point with Bader charges (7 atoms, 200 k-points): 54 s on 4 vCPUs (Intel Xeon)."]}}